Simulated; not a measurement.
{"fragment": "CH2CCH", "formula": "C3H3", "face": "Co(0001)", "about": "Part of a network of reactions for the thermal atomic layer deposition of Co on itself. The slab was cut from the crystal at rev-vdW-DF2's lattice (a = 2.478, c = 4.003 Å), and is 6.0 Å thick, with its lowest 50% of atoms held. It's a magnet in rev-vdW-DF2, with up to 1.7 μB on an atom, and the learned potentials that proposed its structures take no spin. In rev-vdW-DF2's tests of this slab with Cl, CO and an adatom, a finer k-mesh than the energies' moved an energy of adsorption by up to 0.02 eV (1.2%), a wider cell (where the site was the same) by 0.01 eV (0.7%), and more held layers by 0.02 eV (0.9%), where the percentages are of those energies' mean size. r²SCAN+rVV10 makes the clean slab a stronger magnet than rev-vdW-DF2 does (1.80 μB an atom against 1.67), and can stand apart on it: counted from CH₄ and H₂, it puts a C atom 0.67 eV higher, against at most 0.13 on the pure metals without spin.", "method": "Plane-wave PAW DFT. rev-vdW-DF2 made the structures and vibrations, from starts that learned potentials proposed, and r²SCAN+rVV10, optB88-vdW and RPBE are single points on those structures. optB88-vdW is close kin to rev-vdW-DF2, so their agreement shows little, and RPBE has no dispersion, so it binds large fragments too weakly. A star marks what is adsorbed. Each fragment is alone in its cell on a clean face, where a film that grows is crowded and rough. Energies are electronic, with no zero-point energy unless they say so. The slab is Co64, with its lowest 32 atoms held, in a cell of 0.85 nm² by 22.5 Å, with a dipole correction. Its k-mesh is 2×2 shifted for structures and 3×3 shifted for energies, which are extrapolated from a Gaussian smearing of 0.2 eV. Each energy had a search for lower electronic states. rev-vdW-DF2's also tested for a magnet, and the other methods have spin only where it found one. Free molecules and solids were relaxed in rev-vdW-DF2 too, in cells and meshes of their own, and each method has one cutoff for them and the slab. Atoms count as bonded within 1.22 times the sum of their covalent radii plus 0.1 Å, and hollows of different stacking aren't told apart. Wavenumbers are with the slab held still, so by the reduced mass the stretch of a bond to one of its atoms is too low, by up to about half where that atom is much the lighter.", "search": "The learned potential PET-MAD relaxed 112 starts, which were made by docking it at random sites. It then tried 64 changes to the lowest. Another learned potential relaxed 144 more starts. DFT relaxed 2 of the proposed structures.", "known_errors": ["Against 9 binding energies of H, O and small molecules on Ru, Rh and Ir, derived from measurements, the mean absolute error was 0.33 eV (29% of the mean size) in rev-vdW-DF2, 0.49 (43%) in r²SCAN+rVV10, 0.33 (29%) in optB88-vdW and 0.29 (25%) in RPBE. In rev-vdW-DF2, all of them were too strong. RPBE's error is mostly that of NH₃ and two alkanes, which it binds too weakly or not at all. In rev-vdW-DF2, 7 differences between them of over 0.2 eV (0.61 on average) were 25% off, and 100% had the right sign. So rev-vdW-DF2 missed our pass mark (0.2 eV and 25%, with differences under 50% off and 85% right in sign). Trends between faces are barely tested. No measured case had a halogen, a precursor or a large ligand, or was on Mo or a compound.", "A random 75 early fragments were searched again, about three times as hard and from another seed. In rev-vdW-DF2 that found a state over 0.1 eV lower (3% of a mean formation energy) in 6 of them, by at most 0.8 eV. The larger ones among them had had about 50 to 65 starts on PET-MAD, where later ones have 112."], "first_starts_that_became_something_else_on_PET-MAD": {"CH2CHC*": 1}, "formation_energy_eV": {"reaction": "3 CH4(g) → CH2CCH* + 4.5 H2(g)", "rev-vdW-DF2": 2.72, "r²SCAN+rVV10": 3.22, "optB88-vdW": 2.84, "RPBE": 3.97, "range": "1.25 eV, 39% of their mean size (0.50 eV without RPBE)", "signs": "agree"}, "in_rev-vdW-DF2": {"bonded": "C to 3 Co (×2); C to 1 Co", "bonds_to_the_slab_Å": {"C1–Co(s)": [1.99, 2.05, 2.05], "C3–Co(s)": [1.99, 2.04, 2.04], "C4–Co(s)": [2.04]}, "own_bonds_Å": {"C1–H2": 1.1, "C1–C3": 1.39, "C3–C4": 1.42, "C4–H5": 1.09, "C4–H6": 1.09}, "bader_charge_e": -0.73, "bader_charges_e": {"C1": -0.39, "H2": 0.09, "C3": -0.41, "C4": -0.11, "H5": 0.04, "H6": 0.04}, "work_function_eV": {"clean": 5.21, "with_it": 4.64}, "d_band_centre_of_the_bonded_atoms_when_clean_eV": -1.39, "moment_of_the_cell_μB": {"clean": 106.89, "with_it": 104.94}, "largest_move_of_a_slab_atom_Å": 0.1, "wavenumbers_cm-1": "135 213 230 288 374 398 519 621 754 827 886 970 970 1379 1439 2987 2991 3065", "poses_and_their_eV_above_it_on_the_structures_mesh": [["C to 3 Co (×2); C to 1 Co", 0.0], ["C to 3 Co (×2); C to 2 Co", 0.56]], "structure_Å": "C1 0.00 0.00 1.46; H2 -0.46 0.27 2.42; C3 1.21 -0.70 1.43; C4 2.29 -1.32 2.11; H5 3.04 -0.68 2.60; H6 2.12 -2.28 2.60; Co(s) -0.07 -1.49 0.05; Co(s) -1.23 0.71 0.06; Co(s) 1.25 0.80 0.05; Co(s) 2.48 -1.43 0.08"}, "run_times": ["a search for a fragment's poses with the learned potential PET-MAD (70 atoms): 342 s on 16 vCPUs (Intel Xeon).", "relaxations with a learned potential, and not DFT (70 atoms): 23 s on one shared H100.", "rev-vdW-DF2 relaxation of a slab, 3 runs (64 to 70 atoms): 82 to 435 s each on 16 vCPUs (Intel Xeon).", "rev-vdW-DF2 single point on a slab, with a search for lower electronic states, 3 runs (64 to 70 atoms): 138 to 338 s each on 16 vCPUs (Intel Xeon).", "r²SCAN+rVV10 single point on a slab, with a search for lower electronic states, 2 runs (64 to 70 atoms): 241 to 408 s each on 16 vCPUs (AMD EPYC).", "optB88-vdW single point on a slab, with a search for lower electronic states, 2 runs (64 to 70 atoms): 160 to 277 s each on 16 vCPUs (Intel Xeon).", "RPBE single point on a slab, with a search for lower electronic states, 2 runs (64 to 70 atoms): 124 to 202 s each on 16 vCPUs (AMD EPYC, Intel Xeon).", "rev-vdW-DF2 force constants of an adsorbate by finite differences in the DFT code (70 atoms): 1,234 s on 16 vCPUs (AMD EPYC)."]}